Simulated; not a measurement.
{"property": "how strain changes a point defect's energies", "host": "zinc-blende GaAs", "formula": "GaAs", "defect": "As on a site of Ga paired with Te on a site of As", "symbol": "As_Ga–Te_As", "method": "Plane-wave PAW DFT, in a supercell of 256 sites with one k-point away from Γ, Gaussian smearing of 0.01 eV and no symmetry, at 0 K and without vibrations, dispersion or spin–orbit coupling. Each charge starts from its own lowest site, structure and spin, which a search of many sites, rebonded shapes and random moves had found in r²SCAN and HSE06, without strain and with an older build. Other low shapes or spins were tried again here, and any that came lower was taken. HSE06 relaxed the atoms to 0.005 eV/Å without strain, and to 0.01 at each strain of the series. DD-r²SCAN and r²SCAN each moved the atoms again, without strain. Each method has its own lattice and elastic constants, and its cutoff's middle is 390 eV in HSE06, 450 eV in DD-r²SCAN and 450 eV in r²SCAN. DD-r²SCAN is a dielectric-dependent global hybrid on r²SCAN, whose 8.6% of exact exchange is the inverse of r²SCAN's optical permittivity. G₀W₀ gives only the slope of the host's gap, on r²SCAN's orbitals and lattice and among 6×6×6 k-points, and warned that its gap or screening isn't converged. Each relaxed cell was searched for lower electronic states, with an open shell's net spin held. A strained one starts from the unstrained structure and magnetic order, so another form may come lower under strain. Dipoles come from the stress less the perfect supercell's, averaged over the defect's own symmetry. Charged formation energies have Kumagai and Oba's correction, with r²SCAN's static permittivity and its slope in the strain. Their dipoles take the band edge's own slope, in place of the program's estimated offset.", "known_error": "Against measurements, and as a share of their mean size, HSE06 missed the volumes of 12 dopants in Si, Ge, GaAs and diamond by 20% on average, the pressure shifts of 16 levels in Si, Ge, GaAs and InP by 19%, and the traceless dipoles of 6 defects in Si and diamond by 26%, with every clear sign right. Most of those levels' shifts are largely the band's own. No other host was checked, and so no oxide or nitride.", "definitions": "Strain and stress are positive in tension. The conventional cell's a lies along x and its b in the plane of x and y, and tensors are listed as xx, yy, zz, yz, xz and xy. The elastic dipole is minus the formation energy's slope in the strain, with the atoms' chemical potentials fixed. The relaxation volume is that energy's slope in the pressure, where 1 Å³ is 6.24 meV/GPa. It's the crystal's change of volume at a fixed number of sites. An atom's listed neighbours are only its nearest, and may leave out bonds that are over about a tenth longer. A charged defect's values depend on where its electrons go, and have the Fermi level tied to the valence band's top unless they name the conduction band. Where a strain splits either edge, dipoles and slopes take its mean, while the series takes the highest valence state and the lowest conduction one. Under biaxial strain the crystal is a film on the named plane with a free face, and under uniaxial stress a bar along the named direction with free sides, both by linear elasticity. Slopes are for the printed orientation under each equivalent plane or direction. The series takes at each sign the one that lowers the energy most, as if the defect could turn. Each charge is oriented and turned by itself, so the difference of two charges' printed slopes needn't be a level's.", "notes": [], "host_crystal": {"space_group": "F-43m", "a_b_c_Å": {"HSE06": [5.684, 5.684, 5.684], "DD-r²SCAN": [5.658, 5.658, 5.658], "r²SCAN": [5.668, 5.668, 5.668]}, "volume_per_atom_Å3": {"HSE06": 22.95, "DD-r²SCAN": 22.64, "r²SCAN": 22.76}, "bulk_modulus_GPa": {"HSE06": 72, "DD-r²SCAN": 75, "r²SCAN": 72}, "elastic_constants_in_HSE06_GPa": {"C11": 117, "C12": 50, "C44": 60}, "band_gap_eV": {"HSE06": 1.28, "DD-r²SCAN": 1.4, "r²SCAN": 0.96}, "gap_under_pressure_meV_per_GPa": {"HSE06": 117.0, "DD-r²SCAN": 113.9, "r²SCAN": 110.7, "G₀W₀": 123.9}, "dipole_to_add_per_unit_charge_for_the_conduction_band_in_HSE06_eV": [8.4, 8.4, 8.4, 0.0, 0.0, 0.0]}, "states": [{"charge": 1, "net_spin_μB": 0, "structure_in_HSE06": {"point_group_within_0.04_Å": "3m", "in_words": "One Te has 3 Ga at 2.64 Å, and lies 0.17 Å from a site of As, which in the perfect crystal has 4 neighbours at a mean 2.46 Å. One As lies between the sites, with 3 As at 2.46 Å. A site of Ga, which in the perfect crystal has 4 neighbours at a mean 2.46 Å, is empty, with 1 Te at 2.29 Å and 3 As at 2.55 Å from its middle.", "nearest_atoms_Å": ["Te -1.15 -1.15 -1.15", "As 0.98 0.98 0.98", "As 1.65 1.65 -1.29", "As 1.65 -1.29 1.65", "As -1.29 1.65 1.65", "Ga 0.20 -2.75 -2.75", "Ga -2.75 0.20 -2.75", "Ga -2.75 -2.75 0.20"]}, "Bader_charges_and_volumes_in_HSE06": "Te -0.57 e and 38.8 Å³; As +0.07 e and 21.8 Å³; the perfect host's As -0.82 e and 29.4 Å³; the perfect host's Ga +0.82 e and 16.5 Å³", "elastic_dipole_eV": {"HSE06": [7.0, 7.0, 7.0, 1.5, 1.5, 1.5], "DD-r²SCAN": [7.8, 7.8, 7.8, 1.6, 1.6, 1.6], "r²SCAN": [7.8, 7.8, 7.8, 1.5, 1.5, 1.5]}, "relaxation_volume_Å3": {"HSE06": 15.6, "DD-r²SCAN": 16.6, "r²SCAN": 17.1}, "relaxation_volume_with_the_Fermi_level_at_the_conduction_band_Å3": {"HSE06": 34.4, "DD-r²SCAN": 34.8, "r²SCAN": 34.9}, "slopes_of_the_formation_energy": {"meV_per_%_of_biaxial_strain": {"(0 0 1), (0 1 0), (1 0 0)": {"HSE06": -81, "DD-r²SCAN": -89, "r²SCAN": -89}}, "meV_per_%_of_strain_under_uniaxial_stress": {"[1 1 0], [0 1 1], [1 0 1]": {"HSE06": -55, "DD-r²SCAN": -60, "r²SCAN": -59}, "[1 -1 0], [1 0 -1], [0 1 -1]": {"HSE06": -24, "DD-r²SCAN": -28, "r²SCAN": -29}}}}, {"charge": 0, "net_spin_μB": 1, "structure_in_HSE06": {"point_group_within_0.04_Å": "3m", "in_words": "One Te has 3 Ga at 2.64 Å, and lies 0.17 Å from a site of As, which in the perfect crystal has 4 neighbours at a mean 2.46 Å. One As lies between the sites, with 3 As at 2.51 to 2.52 Å. A site of Ga, which in the perfect crystal has 4 neighbours at a mean 2.46 Å, is empty, with 1 Te at 2.29 Å and 3 As at 2.64 Å from its middle. The largest moments, in μB, are 0.28 on As, 0.11 on As, 0.11 on As and 0.11 on As.", "nearest_atoms_Å": ["Te -1.10 -1.10 -1.10", "As 0.89 0.89 0.89", "As 1.74 1.73 -1.32", "As 1.74 -1.32 1.74", "As -1.32 1.73 1.74", "Ga 0.26 -2.70 -2.70", "Ga -2.70 0.26 -2.70", "Ga -2.70 -2.70 0.26"]}, "Bader_charges_and_volumes_in_HSE06": "Te -0.54 e and 38.3 Å³; As +0.01 e and 23.4 Å³", "elastic_dipole_eV": {"HSE06": [8.2, 8.2, 8.2, 0.2, 0.2, 0.2], "DD-r²SCAN": [8.9, 8.9, 8.9, 0.2, 0.2, 0.2], "r²SCAN": [8.8, 8.8, 8.8, 0.2, 0.2, 0.2]}, "relaxation_volume_Å3": {"HSE06": 18.2, "DD-r²SCAN": 19.0, "r²SCAN": 19.5}, "slopes_of_the_formation_energy": {"meV_per_%_of_biaxial_strain": {"(0 0 1), (0 1 0), (1 0 0)": {"HSE06": -94, "DD-r²SCAN": -102, "r²SCAN": -101}}, "meV_per_%_of_strain_under_uniaxial_stress": {"[1 1 0], [0 1 1], [1 0 1]": {"HSE06": -48, "DD-r²SCAN": -52, "r²SCAN": -51}, "[1 -1 0], [1 0 -1], [0 1 -1]": {"HSE06": -44, "DD-r²SCAN": -48, "r²SCAN": -48}}}}], "levels": [{"transition": "(+1/0)", "notes": ["In HSE06 and r²SCAN it lies outside the gap."], "above_the_valence_band_eV": {"HSE06": 1.31, "DD-r²SCAN": 1.25, "r²SCAN": 1.02}, "growth_of_its_distance_from_the_valence_band_meV_per_GPa": {"HSE06": 16, "DD-r²SCAN": 15, "r²SCAN": 15}, "growth_of_its_distance_from_the_conduction_band_meV_per_GPa": {"HSE06": 101, "DD-r²SCAN": 99, "r²SCAN": 96}}], "agreement_of_the_methods": "Each of the defect's volumes and slopes has 3 methods. Of the 11 that aren't close to zero, they agree on every sign, and their range is a median 8% of the largest size. They agree on the order of the charges' volumes. With r²SCAN in a supercell of 440 sites with its own shape and k-point, the relaxation volume of the charge +1 is 17.0 Å³ against 17.1, which differs by 1% of the host's volume per atom. Its dipole's components change by up to 0.1 eV and its principal values by 0.1, of at most 10.7. With r²SCAN in a supercell of 440 sites with its own shape and k-point, the relaxation volume of the charge 0 is 19.0 Å³ against 19.5, which differs by 2% of the host's volume per atom. Its dipole's components change by up to 0.2 eV and its principal values by 0.2, of at most 9.2.", "series_in_HSE06": {"hydrostatic_pressure": {"volume_change_%": [-1.5, 0.0, 1.5], "pressure_GPa": [1.12, 0.0, -1.04], "band_gap_eV": [1.413, 1.285, 1.158], "charge_+1": {"change_in_formation_energy_meV": [105, 0, -104], "the_same_at_the_conduction_band_meV": [234, 0, -231], "mean_distance_from_Te_to_its_3_nearest_Ga_Å": [2.63, 2.641, 2.65], "mean_distance_from_As_to_its_3_nearest_As_Å": [2.448, 2.457, 2.467]}, "charge_0": {"change_in_formation_energy_meV": [123, 0, -122], "mean_distance_from_Te_to_its_3_nearest_Ga_Å": [2.628, 2.638, 2.648], "mean_distance_from_As_to_its_3_nearest_As_Å": [2.505, 2.515, 2.524]}, "(+1/0)_above_the_valence_band_eV": [1.326, 1.308, 1.29], "notes": ["At 0 and +1.5%, (+1/0) lies in the conduction band, so the charge 0 isn't stable in the gap there, though the supercell holds it."]}, "biaxial_strain_on_(0 0 1)_unless_another_is_named": {"strain_%": [-2.0, -1.0, 0.0, 1.0, 2.0], "stress_GPa": [-2.67, -1.29, 0.0, 1.2, 2.32], "volume_change_per_unit_strain": 1.15, "band_gap_eV": [1.392, 1.342, 1.285, 1.114, 0.947], "rise_of_the_valence_top_beyond_its_mean_slope_meV": [82, 39, 0, 72, 141], "what_spin–orbit_coupling_would_add_to_that_rise_meV": [1, 1, 0, -29, -48], "charge_+1": {"change_in_formation_energy_meV": [235, 117, 0, -11, -29], "the_same_at_the_conduction_band_meV": [342, 175, 0, -182, -367], "mean_distance_from_Te_to_its_3_nearest_Ga_Å": [2.625, 2.633, 2.641, 2.648, 2.656], "mean_distance_from_As_to_its_3_nearest_As_Å": [2.443, 2.45, 2.457, 2.465, 2.472]}, "charge_0": {"change_in_formation_energy_meV": [145, 84, 0, -103, -222], "mean_distance_from_Te_to_its_3_nearest_Ga_Å": [2.623, 2.63, 2.638, 2.646, 2.653], "mean_distance_from_As_to_its_3_nearest_As_Å": [2.498, 2.507, 2.515, 2.522, 2.527]}, "(+1/0)_above_the_valence_band_eV": [1.218, 1.275, 1.308, 1.216, 1.115], "notes": ["At 0, +1% and +2%, (+1/0) lies in the conduction band, so the charge 0 isn't stable in the gap there, though the supercell holds it."]}, "uniaxial_stress_along_[1 1 0]_unless_another_is_named": {"strain_%": [-1.0, 0.0, 1.0], "stress_GPa": [-1.25, 0.0, 1.19], "volume_change_per_unit_strain": 0.56, "band_gap_eV": [1.27, 1.285, 1.2], "rise_of_the_valence_top_beyond_its_mean_slope_meV": [59, 0, 34], "what_spin–orbit_coupling_would_add_to_that_rise_meV": [-24, 0, -7], "charge_+1": {"direction": ["[1 -1 0]", null, "[1 1 0]"], "change_in_formation_energy_meV": [82, 0, -23], "the_same_at_the_conduction_band_meV": [67, 0, -107], "mean_distance_from_Te_to_its_3_nearest_Ga_Å": [2.635, 2.641, 2.643], "mean_distance_from_As_to_its_3_nearest_As_Å": [2.451, 2.457, 2.458]}, "charge_0": {"direction": ["[1 -1 0]", null, "[1 1 0]"], "change_in_formation_energy_meV": [36, 0, -52], "mean_distance_from_Te_to_its_3_nearest_Ga_Å": [2.633, 2.638, 2.64], "mean_distance_from_As_to_its_3_nearest_As_Å": [2.508, 2.515, 2.516]}, "(+1/0)_above_the_valence_band_eV": [1.262, 1.308, 1.279], "notes": ["At 0 and +1%, (+1/0) lies in the conduction band, so the charge 0 isn't stable in the gap there, though the supercell holds it."]}}, "run_times": ["r²SCAN relaxation and search for lower states of the perfect supercell, in the DFT code, 2 runs (256 to 440 atoms): 281 to 2,021 s each on 32 vCPUs (AMD EPYC, Intel Xeon Platinum 8488C).", "r²SCAN relaxation, in the DFT code, 2 runs (256 atoms): 500 to 979 s each on 16 vCPUs (AMD EPYC 9755, Intel Xeon Platinum 8259CL).", "HSE06 relaxation and search for lower states of the perfect supercell, in the DFT code (256 atoms): 90 s on one H200.", "HSE06 relaxation and search for lower states, in the DFT code, 2 runs (256 atoms): 104 to 111 s each on one H100.", "HSE06 relaxations and searches for lower states under strain of the perfect supercell, in the DFT code, 4 runs (256 atoms): 169 to 311 s each on one H200.", "HSE06 relaxations and searches for lower states under strain, in the DFT code, 2 runs (256 atoms): 792 to 808 s each on one H100.", "r²SCAN relaxation, in the DFT code, 2 runs (256 atoms): 522 to 547 s each on 32 vCPUs (AMD EPYC 9755).", "DD-r²SCAN relaxation and search for lower states of the perfect supercell, in the DFT code (256 atoms): 122 s on one H200.", "DD-r²SCAN relaxation and search for lower states, in the DFT code, 2 runs (256 atoms): 130 to 144 s each on one H100.", "r²SCAN relaxation and search for lower states, in the DFT code, 4 runs (256 to 440 atoms): 490 to 1,355 s each on 32 vCPUs (AMD EPYC, AMD EPYC 9755, Intel Xeon 6975P-C).", "r²SCAN relaxation and search for lower states, in the DFT code, in which at least one calculation stopped for want of memory, 2 runs (440 atoms): 1,231 to 1,779 s each on 32 vCPUs (AMD EPYC 9755)."]}